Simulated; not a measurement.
{"formula": "EuAsO2I", "space_group": "P2_1/m", "property": "relaxed structure and formation energy", "method": {"name": "r²SCAN", "program": "dft", "known_error": "On oxides and halides in our tests, it missed measured formation enthalpies by 0.07 eV per atom and volumes by 1% on average. Its competing phases and elements may have used any of our builds. Put on one zero, their energies agreed within 0.13 meV per atom in nine of ten, but about one magnetic run in fifty ended in another state."}, "notes": ["A learned potential took the relaxation's first steps, and DFT finished it. No distortion of lower symmetry was looked for, except any that an order of spins or orbitals brings, so the crystal may be unstable against one.", "The values with spin–orbit coupling rest on a further run, with no atom moved and the spins started along c. All the others leave it out.", "The hull is built from a list of measured and predicted phases of these elements, in the same method. Most of those were relaxed by a learned potential and then loosely by DFT, which in a few left the potential's cell as it was.", "A label such as O1 counts that element's sites, in the structure's order.", "Our list of phases has no other structure of this formula, so none was compared.", "r²SCAN can make the volume of a compound of divalent Eu 5% too small.", "Its two gaps alone don't show whether spin–orbit coupling has inverted the bands.", "With spin–orbit coupling a gap in r²SCAN is usually too narrow, unless the bands are inverted, so it needn't be nearer the real one than the gap without.", "r²SCAN can choose the wrong magnetic order, or give one to a crystal that really has none."], "caution": "Some of these results are doubtful; see the notes after them.", "values": {"formation_energy_eV_per_atom": -1.872, "energy_above_hull_meV_per_atom": 85, "cohesive_energy_eV_per_atom": 4.27, "band_gap_eV": 0.49, "gap_is_direct": false, "least_direct_gap_eV": 0.51, "density_g_per_cm3": 5.77, "volume_Å3_per_atom": 22.22, "magnetic_order": "ferromagnetic", "kind_of_order_is_decided_in_this_method": false, "net_moment_μB_per_formula_unit": 7.0, "formation_energy_with_spin_orbit_eV_per_atom": -1.864, "band_gap_with_spin_orbit_eV": 0.29, "dimensions_of_bonding": 3, "is_polar": false, "nearest_neighbours_Å": {"As–O": 1.77, "Eu–O": 2.47, "Eu–I": 3.3}, "neighbours": {"Eu": "4 O (2 at 2.47, 1 at 2.61 and 1 at 2.73 Å) and 3 I (1 at 3.30 and 2 at 3.31 Å)", "As": "4 O (1 at 1.77, 1 at 1.84 and 2 at 2.19 Å, the nearest two 107° apart)", "O1": "3 As (1 at 1.84 and 2 at 2.19 Å) and 1 Eu at 2.73 Å", "O2": "1 As at 1.77 Å and 3 Eu (2 at 2.47 and 1 at 2.61 Å)", "I": "3 Eu (1 at 3.30 and 2 at 3.31 Å)"}, "shortest_distances_of_other_pairs_Å": {"Eu–As": 3.57, "Eu–Eu": 3.84}, "lowest_mixture_of_other_formulas": [{"formula": "Eu2As2O7", "space_group": "P1", "share_of_atoms": 0.56, "formation_energy_eV_per_atom": -2.333, "structure_is_by_analogy": true}, {"formula": "Eu2I5", "space_group": "P2_1/m", "share_of_atoms": 0.28, "formation_energy_eV_per_atom": -1.65, "structure_is_by_analogy": true}, {"formula": "As", "share_of_atoms": 0.084}, {"formula": "Eu5As4O12", "space_group": "P-1", "share_of_atoms": 0.076, "formation_energy_eV_per_atom": -2.471, "structure_is_from": "our own calculations"}], "energy_above_that_mixture_meV_per_atom": 85}, "structure": {"cell": {"a": 7.212, "b": 4.218, "c": 7.509, "beta": 103.45}, "sites": [["Eu", "2e", 0.0783, 0.25, 0.3169], ["As", "2e", 0.5883, 0.25, 0.3838], ["O", "2e", 0.4323, 0.25, 0.5454], ["O", "2e", 0.8254, 0.25, 0.5161], ["I", "2e", 0.2287, 0.25, 0.9341]], "relaxed_in": "r²SCAN", "before_relaxation": {"source": "a calculated one from the Open Quantum Materials Database", "space_group": "P2_1/m", "cell": {"a": 7.178, "b": 4.153, "c": 7.194, "beta": 103.99}, "sites": [["Eu", "2e", 0.084, 0.25, 0.3278], ["As", "2e", 0.5895, 0.25, 0.3723], ["O", "2e", 0.4284, 0.25, 0.5457], ["O", "2e", 0.8341, 0.25, 0.5127], ["I", "2e", 0.228, 0.25, 0.9351]]}}, "notes_on_the_results": {"notes": ["Through its 4 O and 3 I, Eu shares edges with 6 Eu and 2 As, and corners with 2 As. Through its 4 O, As shares edges with 2 Eu and 2 As, and corners with 2 Eu and 2 As (As–O–As 149°).", "The formation energy is relative to distorted bcc Eu (antiferromagnetic in r²SCAN), black As (not its usual form), O₂ molecules and solid I₂.", "The magnetic order is undecided, since the lowest states are too close to rank with confidence.", "The band gap is indirect, from a point near k = (0.48, 0.28, 0.03) to a point near k = (0.28, 0.36, 0.19). At their nearest, the two edges' k-points lie 0.23 Å⁻¹ apart. Both edges of the gap belong to the majority spin. The least direct gap within one spin lies at a point near k = (0.28, 0.36, 0.19). r²SCAN puts europium's filled 4f states too high, so the real gap may be much wider than r²SCAN's. Here k is in the reciprocal axes of the conventional cell."]}, "run_times": {"relaxation_and_ground_state": ["The learned potential PET-OMat, first guess at the structure, which DFT may not use (10 atoms): 9 s on 4 vCPUs (AMD EPYC).", "r²SCAN single point, 9 runs (10 atoms, spin-polarised): from 17 s (54 k-points, light settings) to 36 s (96 k-points, light settings) on 4 vCPUs (Intel Xeon), summing to 3.2 min.", "r²SCAN single point, 13 runs (spin-polarised): from 7 s (20 atoms, 36 k-points, light settings) to 64 s (40 atoms, 24 k-points, light settings) on 16 vCPUs, summing to 4.2 min.", "r²SCAN relaxation (10 atoms, 80 k-points, spin-polarised, 6 steps): 34 s on 16 vCPUs (Intel Xeon).", "r²SCAN single point with band energies, 3 runs (10 atoms, 200 k-points, spin-polarised): from 23 s (bands at 30 k-points) to 67 s (bands at 183 k-points) on 16 vCPUs, summing to 2.1 min.", "r²SCAN single point with band energies (10 atoms, 54 k-points, bands at 22 k-points, spin-polarised): 33 s on 4 vCPUs (Intel Xeon).", "r²SCAN+SOC single point with band energies, 2 runs (10 atoms, 54 k-points): 28 s (bands at 22 k-points) and 32 s (with a search for the band edges over many further k-points) on 16 vCPUs (Intel Xeon).", "Together these used 2.4 vCPU-hours."]}}